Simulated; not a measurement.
{"formula": "FeP2TeO8", "space_group": "P-1", "property": "magnetic ground state among collinear orders", "method": {"name": "r²SCAN+U (U = 2.5 eV on Fe)", "program": "dft", "known_error": "On oxides and halides with a U in our tests, it told rightly whether a magnet has a net moment or is an antiferromagnet in 158 of 184, missed measured ordered moments by 0.3 μB on average, and gave an order to 10 of 11 that really have none. Its competing phases and elements may have used one too. Put on one zero, their energies agreed within 0.13 meV per atom in nine of ten, but about one magnetic run in fifty ended in another state."}, "notes": ["The moments are spins alone, and a site's is that within a sphere whose radius is about 0.4 of its atom's shortest bond.", "The values with spin–orbit coupling rest on a further run, with no atom moved and the spins started along c. All the others leave it out.", "In our tests on oxides, the gap in r²SCAN with a U missed measured ones by 0.5 eV on average, and was about as often too wide as too narrow."], "caution": "Some of these results are doubtful; see the notes after them.", "values": {"magnetic_order": "antiferromagnetic", "kind_of_order_is_decided_in_this_method": true, "net_moment_μB_per_formula_unit": 0.0, "site_moments_μB": {"Fe": [3.33, -3.33]}, "with_spin_orbit": {"sizes_of_spin_moments_μB": {"Fe": 3.32}}, "without_it_on_the_same_k_points": {"sizes_of_spin_moments_μB": {"Fe": 3.33}}, "list_of_orders": [{"order": "the ground state's order (spins opposed in all of the Fe–Fe pairs at 4.92 Å, all at 5.12 Å, none at 6.14 Å and none at 6.35 Å)", "energy_meV_per_magnetic_atom": -1.3}, {"order": "spins opposed in all of the Fe–Fe pairs at 4.92 Å, all at 5.12 Å, all at 6.14 Å and none at 6.35 Å", "energy_meV_per_magnetic_atom": -1.3}, {"order": "spins opposed in all of the Fe–Fe pairs at 4.92 Å, all at 5.12 Å, none at 6.14 Å and all at 6.35 Å", "energy_meV_per_magnetic_atom": -1.3}, {"order": "spins opposed in all of the Fe–Fe pairs at 4.92 Å, all at 5.12 Å, all at 6.14 Å and all at 6.35 Å", "energy_meV_per_magnetic_atom": -1.3}, {"order": "parallel spins", "energy_meV_per_magnetic_atom": 0}]}, "structure": {"cell": {"a": 4.919, "b": 7.071, "c": 9.824, "alpha": 88.55, "beta": 82.3, "gamma": 88.82}, "sites": [["Fe", "2i", 0.0709, 0.1864, 0.2717], ["P", "2i", 0.1077, 0.7498, 0.3957], ["P", "2i", 0.3628, 0.7204, 0.9121], ["Te", "2i", 0.4121, 0.2822, 0.8037], ["O", "2i", 0.1101, 0.7498, 0.5479], ["O", "2i", 0.1812, 0.2902, 0.6373], ["O", "2i", 0.2153, 0.8826, 0.8491], ["O", "2i", 0.262, 0.5364, 0.8451], ["O", "2i", 0.2767, 0.6975, 0.0699], ["O", "2i", 0.2417, 0.9245, 0.3178], ["O", "2i", 0.3175, 0.5904, 0.3292], ["O", "2i", 0.3275, 0.2671, 0.1104]], "relaxed_in": "r²SCAN+U (U = 2.5 eV on Fe)", "starting_structure": "a calculated one from the Materials Project"}, "ground_state": {"method": "r²SCAN+U", "program": "dft", "energy_above_hull_meV_per_atom": 46}, "notes_on_the_results": {"notes": ["By their coarse meshes of k-points, the list's energies can be several meV off.", "The crystal's relaxation moved far from the starting structure.", "Spins are opposed in all of the Fe–Fe pairs at 4.92 Å and in all at 5.12 Å. The spins form alternating (1 1 −1) layers, 3.6 Å apart.", "This is the lowest state found from 17 collinear starts. The list's distances and energies, per Fe, are from rougher runs with fewer k-points, on the structure relaxed from parallel spins. With the full k-points, and relaxed only where that promised a gain, this state lies 1.3 meV per Fe below parallel spins. Relaxing this order promised next to no gain, so its structure is the one to which the parallel start relaxed. The list leaves out further states, from −0.9 up.", "The electrons with a U may settle in several states, and this is the lowest that a search found in this cell."]}}